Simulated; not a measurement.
{"formula": "MoTe2", "space_group": "R3m", "property": "point defect", "of": {"defect": "Te vacancy", "site": ["Te", "3a", 0, 0, 0.2494]}, "method": {"name": "DD-RSH-CAM supercell at one k-point, with the atoms held where r²SCAN+rVV10 left them after a search in PBEsol, and corrected for its size", "program": "VASP 6.6.1, with our DFT code for the band gap and the permittivities, and pydefect 0.10.1 for the correction", "known_error": "Seven anion vacancies' levels were 0.2 eV from measured ones on average."}, "notes": ["Charges from +2 to −4 were calculated, in a supercell of 48 atoms whose images lie 10.8 Å apart. There, at one mean-value k-point, away from Γ, VASP relaxed 20 defect structures with PBEsol, and then, with r²SCAN+rVV10, the best at each charge that the defect held. A relaxation stops, often at its first step in the second functional, once it is predicted to gain under 4 meV more in the first or 8 meV in the second, and that gain is counted. One that runs out of steps may have up to 50 meV left. The size correction (after Kumagai and Oba) uses a static permittivity of 9 to 20 by axis. Of two sites it is on the one that is lowest at a charge of +2, by 0.05 eV in PBEsol. Its other charges were started only there, and on another site its levels may differ.", "The remaining notes are on the crystal's structure and ground state.", "Without spin–orbit coupling, a narrow gap in r²SCAN+rVV10 of a compound of Sb, Te, Hg or Tl can be too wide as well as too narrow."], "caution": "Some of these results are doubtful; see the notes after them.", "structure": {"cell": {"a": 3.546, "c": 21.336}, "sites": [["Mo", "3a", 0, 0, 0], ["Te", "3a", 0, 0, 0.2494], ["Te", "3a", 0, 0, 0.4174]], "relaxed_in": "r²SCAN+rVV10", "starting_structure": "a calculated one from the Alexandria database"}, "values": {"host_band_gap_eV": 1.18, "stable_charges": null, "transition_levels": [{"charges": "+1/0", "above_valence_band_eV": null, "below_conduction_band_eV": null}, {"charges": "0/-1", "above_valence_band_eV": null, "below_conduction_band_eV": null}]}, "ground_state": {"method": "r²SCAN+rVV10", "program": "our DFT code", "energy_above_hull_meV_per_atom": 0, "magnetic_order": "none"}, "notes_on_the_results": {"notes": ["VASP then ran DD-RSH-CAM on five of the defect's structures and on the perfect cell, with the atoms held. Those are the states that were stable in r²SCAN or might become so, and the hybrid hasn't tested any other charge. The valence-band top is the perfect cell's highest level, moved by r²SCAN's step from its k-point to the true top, and the gap of 1.2 eV is DD-RSH-CAM's by our DFT code. These values leave out spin–orbit coupling, which narrows the ground state's gap by 0.02 eV. DD-RSH-CAM's share of exact exchange falls from 100% at short range to 6% at long range, which is the inverse of the crystal's electronic permittivity, and is half way between at 0.4 Å. Where a band edge is made of d levels whose shell isn't full, DD-RSH-CAM's gap can be far too wide: by 1 to 3 eV in the monoxides from MnO to NiO (Liu et al., 2020, J. Phys.: Condens. Matter 32, 015502). In our tests it is 0.7 eV too wide in TiO₂, whose shell is empty, and in LiCoO₂, whose cobalt has no moment, it is 6.5 eV where HSE06 gives 4.2.", "A carrier is widely spread in the hybrid. In so small a cell its exchange with itself and the size correction then make its level too deep, so that isn't settled.", "As the Fermi level rises through the gap, the defect's charge seems to go from +1 to 0, then −1. (+1/0) isn't settled, and came out 0.02 eV above the valence-band top and 1.16 eV below the conduction-band bottom. (0/−1) isn't settled, and came out 0.38 eV above the valence-band top and 0.80 eV below the conduction-band bottom.", "Counting from the valence-band top, the study from r²SCAN+rVV10's energies, in HSE06's gap of 1.2 eV, has (0/−1) at 0.82 eV. That puts (0/−1) 0.43 eV below HSE06's conduction-band bottom.", "At a charge of +1, with one unpaired electron and 42% of the atoms' spin on three Mo, its 3 nearest Mo (at first 2.72 Å away) move by under 0.05 Å on average. At a charge of 0, its 3 nearest Mo (at first 2.72 Å away) move about 0.05 Å inwards. At a charge of −1, with one unpaired electron and 57% of the atoms' spin on five Mo, its 3 nearest Mo (at first 2.72 Å away) move by under 0.05 Å on average.", "At a charge of +1 a carrier has a wide orbital, which in so small a cell gains up to 0.12 eV too much by exchange with itself, so it may be bound that much less.", "At a charge of +1 and −1 the host's own atoms have taken moments in the hybrid, which the runs without spin lack. That can make it far too stable, so these levels and energies can't be trusted."]}, "run_times": {"this_property": ["Our DFT code, r²SCAN DFPT permittivity and Born charges with their ground state (3 atoms, 338 k-points, further k-points of its own for the field's response): 20 s on 4 vCPUs (AMD EPYC).", "Our DFT code, RPA@r²SCAN dielectric matrix at one q-point with its ground state (3 atoms, 16 k-points, 695 empty bands, 150 eV screening cutoff): 8 s on 4 vCPUs (AMD EPYC).", "Our DFT code, DD-RSH-CAM single point, 2 runs (3 atoms, 256 k-points): 26 to 37 s each on 16 vCPUs (AMD EPYC).", "Our DFT code, DD-RSH-CAM's screened stand-in single point with band energies (3 atoms, 256 k-points, bands at 4 k-points): 60 s on 16 vCPUs (AMD EPYC).", "Our DFT code, r²SCAN single point, 2 runs (3 atoms): 6 s (196 k-points) and 7 s (578 k-points) on 4 vCPUs (AMD EPYC).", "Our DFT code, r²SCAN single point with band energies, 3 runs (3 atoms): from 7 s (196 k-points, bands at 95 k-points) to 7 s (256 k-points, bands at 4 k-points) on 4 vCPUs (AMD EPYC), summing to 21 s.", "Our DFT code, HSE06 single point with band energies (3 atoms, 256 k-points, bands at 4 k-points): 49 s on 16 vCPUs (AMD EPYC).", "Our DFT code, r²SCAN DFPT Γ-point phonons, permittivity and Born charges with their ground state (3 atoms, 338 k-points, further k-points of its own for the field's response): 42 s on 4 vCPUs (AMD EPYC).", "pydefect, finite-size charge corrections, 27 runs: 2 to 3 s each on 4 vCPUs (AMD EPYC), summing to 65 s.", "Its runs, timed or not, include those on the perfect crystal, and the semilocal search for the defect's structures."]}}